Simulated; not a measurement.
{"formula": "SmCr2Si2", "space_group": "I4/mmm", "property": "optical response and colour of a metal", "method": {"name": "r²SCAN", "program": "our DFT code", "known_error": "In our tests on 21 metals, its reflectance near 633 nm missed the measured one by 4 percentage points in the median, but by 19 to 28 in copper, TiN and AuAl₂, and in an earlier test by 38 in VN."}, "notes": ["The spectrum is that of independent particles, without local fields or spin–orbit coupling. The free electrons' damping isn't calculated, but taken as 0.1 eV. The transitions between bands are smeared by 0.1 eV, and their lifetimes, which would smooth peaks and dips, are left out.", "A reflectance is a flat surface's at normal incidence, and the colour is that of its mirror reflection in daylight. They and ε are means over polarisations. The film is free-standing and has that mean ε, and the sunlight is AM1.5G. The sphere is far smaller than the wavelength, and a value for a range is a mean over photon energy. The dip is the lowest clear local minimum from 390 to 750 nm, and its place is only rough.", "These are the figures of the magnetic order that is given, and can change much with that order. The plasma energy and colour can be far off if the moments are false. The 4f electrons of Sm are held in the core, so every transition from or to them is missing.", "The lowest plasmon is taken as the first energy at which ε₁ rises through zero with an ε₂ under 2, or under 5 if that zero is sharp. The strongest peak of energy loss can lie far higher. Over 8 eV ε₁ often grazes zero, so the plasmon can be many eV wide, and another zero could have counted. Its energy hasn't been tested against measurement.", "The remaining notes are on the crystal's structure and ground state.", "Sm is calculated as trivalent, with its 4f electrons held in the core, so their moment and levels are left out. Its PAW file is pslibrary's, regenerated with an added f projector that was set by agreement with VASP.", "r²SCAN can give a metal moments that are too large, or that the real one lacks, and can choose the wrong order.", "r²SCAN's large moments on Cr made several metals' volumes over 5% too large in our tests."], "values": {"unscreened_plasma_energy_of_free_electrons_eV": 3.06, "least_unscreened_plasma_energy_over_polarisations_eV": 2.65, "polarisation_of_plasmon_and_onset": "across c", "lowest_plasmon_eV": 16.55, "interband_onset_eV": null, "reflectance_percent": {"450 nm": 44, "550 nm": 52, "633 nm": 52, "650 nm": 50}, "permittivity_at_633_nm": {"ε1": 17, "ε2": 24}, "dip_in_reflectance": {"wavelength_nm": 460, "reflectance_percent": 43}, "interband_ε2": {"0.5 eV": 9.6, "0.75 eV": 27, "1 eV": 22, "1.25 eV": 19, "1.5 eV": 13, "2 eV": 27, "3 eV": 17, "5 eV": 7.5}, "colour_CIELAB": {"L*": 77, "a*": 2, "b*": 7, "C*": 8}, "sunlight_absorbed_by_an_opaque_piece_percent": 52, "daylight_through_a_10_nm_film_percent": 22, "width_of_hyperbolic_range_eV": 0.0, "absorption_of_a_small_sphere_in_water_um2_per_um3": {"400 to 700 nm": 12, "700 to 1350 nm": 5.3}, "mean_interband_ε2_from_800_to_2500_nm": 19}, "structure": {"cell": {"a": 4.039, "c": 10.737}, "sites": [["Sm", "2a", 0, 0, 0], ["Cr", "4d", 0, 0.5, 0.25], ["Si", "4e", 0, 0, 0.3875]], "relaxed_in": "r²SCAN", "starting_structure": "a calculated one from the Materials Project"}, "ground_state": {"method": "r²SCAN", "program": "our DFT code", "energy_above_hull_meV_per_atom": 0, "magnetic_order_without_4f_moments": "antiferromagnetic"}, "notes_on_the_results": {"notes": ["The free electrons' plasma energy is 3.06 eV (3.2 across c and 2.6 along c). The plasmon is given for light polarised across c, where the crystal conducts best. That polarisation's ε₁ first rises through zero at 0.50 eV, but with an ε₂ of 19 that is too damped to count as a plasmon. The lowest zero that is sharp, or has little loss, is the plasmon at 16.55 eV.", "Up to 8 eV, the mean ε₂ of the transitions between bands has local peaks of 26 at 0.8 eV, 28 at 2.0 eV, 18 at 3.0 eV and 8.2 at 7.0 eV. For light polarised across c, the ε₂ of the transitions between bands is already over 1 at 0.3 eV, the lowest energy that is looked at, so no onset is given. A clear window, in which it stays under 1 just above the plasmon, is looked for only where the plasmon lies under 5 eV.", "At 633 nm, depending on the polarisation, it reflects 51% across c and 54% along c, a contrast of 4 points by the unrounded values.", "Between 0.5 and 5 eV, a small sphere of it in water absorbs with its most prominent peak at 1.48 eV, where its cross-section for each volume is 6.8 μm² per μm³ and ε is 4.6 + 14i for the polarisation that absorbs most. By 5 eV that cross-section has risen further, to 55. The sphere's plasmon needs ε₁ near −3.5 and a small ε₂.", "From 4.60 eV to 5.73 eV, ε₁ is negative for one polarisation and positive for another, and that is the widest of several such stretches. But to count as hyperbolic it has to be larger in size than ε₂ in both, and no such range is 0.05 eV wide. Within that stretch it comes nearest at 5.39 eV, where ε is 1.5 + 7.9i across c and −1.3 + 7.1i along c."]}, "run_times": {"this_property": ["Our DFT code, r²SCAN single point with independent-particle optics (5 atoms, 972 k-points, 42 empty bands, spin-polarised): 10 min on 4 vCPUs (AMD EPYC)."]}}